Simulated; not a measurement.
{"formula": "ThIrSb", "space_group": "F-43m", "property": "spin–orbit splittings at the band edges", "method": {"name": "r²SCAN with spin–orbit coupling", "program": "dft", "known_error": "In our tests on 11 semiconductors with no atom heavier than tellurium, r²SCAN's split-off energies were typically 5% under the measured ones (in Carrier and Wei, arXiv:cond-mat/0403409), while its gaps are usually too narrow, and its spin splittings have had only one test against measurement (Sakano et al., arXiv:1205.3005)."}, "notes": ["The bands, and so the gap, were made self-consistent with spin–orbit coupling, with no atom moved.", "Coordinates of k are in the reciprocal axes of the conventional cell.", "The remaining notes are on the crystal's structure and ground state.", "Without spin–orbit coupling, a narrow gap in r²SCAN+rVV10 of a compound of Sb, Te, Hg or Tl can be too wide as well as too narrow."], "values": {"r²SCAN_gap_without_the_coupling_eV": 0.54, "r²SCAN_gap_with_the_coupling_eV": 0.49, "valence_top_at": "near k = (0.02, 0.02, 0.02)", "conduction_bottom_at": "Γ", "valence_spin_splitting_meV": 18, "conduction_spin_splitting_meV": 0, "conduction_spin_splitting_coefficient_α_eV_Å": "under 0.05"}, "structure": {"cell": {"a": 6.713}, "sites": [["Th", "4a", 0, 0, 0], ["Ir", "4c", 0.25, 0.25, 0.25], ["Sb", "4b", 0.5, 0.5, 0.5]], "relaxed_in": "r²SCAN+rVV10", "starting_structure": "a calculated one from the Alexandria database"}, "ground_state": {"method": "r²SCAN+rVV10", "program": "dft", "energy_above_hull_meV_per_atom": 0, "magnetic_order": "none"}, "notes_on_the_results": {"notes": ["Without the coupling, neither edge is a threefold level that lies clear of the other bands, so no split-off energy is given.", "Spins at the valence edge: the band's two branches lie 18 meV apart. The edge lies 0.034 Å⁻¹ from Γ, where time reversal makes them meet, and 2.6 meV higher than the band there. At Γ the level is fourfold, or nearly, so no one linear coefficient describes it. In the directions that were tried, a step of 0.004 Å⁻¹ parts the two levels nearest the gap as an α of up to 0.20 eV Å would, which doesn't count.", "Spins at the conduction edge: the band's two branches lie within 1 meV of each other. Near Γ they have no splitting that is linear in k, or one with a coefficient under 0.05 eV Å."]}, "run_times": {"this_property": ["r²SCAN single point, 2 runs (3 atoms): 3 s (5×5×5 k-mesh) and 6 s (8×8×8 k-mesh) on 4 vCPUs (Intel Xeon).", "r²SCAN single point with band energies, 3 runs (3 atoms, 7×7×7 k-mesh): from 5 s (bands at 19 k-points) to 7 s (bands at 68 k-points) on 4 vCPUs (Intel Xeon), summing to 17 s.", "r²SCAN+SOC single point with band energies (3 atoms, 6×6×6 k-mesh, with a search for the band edges over many further k-points): 8 s on 4 vCPUs (AMD EPYC).", "Together these used 2.3 vCPU-minutes."]}}